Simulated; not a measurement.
{"formula": "CsK3Na8", "space_group": "P3m1", "property": "Bader charges", "method": {"name": "r²SCAN, with Bader's analysis of the density", "program": "our DFT code", "known_error": "In our tests on over 100 crystals, our DFT code's and VASP's mean charges of an element differed by 0.01 e in the median, and by about 0.3 e at most, in perchlorates, where our DFT code's match a calculation with all the electrons."}, "notes": ["A Bader charge is not an oxidation state: in a salt it's usually smaller, and in an alloy it also counts how the atoms share the space.", "Our own script averages the atoms' charges, and gives any maximum of the density on a bond between two like atoms of a non-metal or metalloid to those atoms.", "Electrons between the atoms, as in an electride, count as an atom's unless the density has a maximum there."], "caution": "Some of these results are doubtful; see the notes after them.", "structure": {"cell": {"a": 7.554, "c": 12.538}, "sites": [["Cs", "1a", 0, 0, 0], ["K", "1a", 0, 0, 0.3814], ["K", "1b", "1/3", "2/3", 0.4985], ["K", "1b", "1/3", "2/3", 0.8675], ["Na", "1c", "2/3", "1/3", 0.4342], ["Na", "1c", "2/3", "1/3", 0.9351], ["Na", "3d", 0.4995, 0.5005, 0.1926], ["Na", "3d", 0.8319, 0.1681, 0.682]], "relaxed_in": "r²SCAN", "starting_structure": "a calculated one from the Alexandria database"}, "values": {"mean_charges_e": {"Cs": 0.48, "K": 0.61, "Na": null}, "mean_basin_volumes_Å3": {"Cs": 57.9, "K": 36.0, "Na": 51.0}, "electrons_outside_the_atoms_per_formula_unit": null}, "ground_state": {"method": "r²SCAN", "program": "our DFT code", "energy_above_hull_meV_per_atom": 4, "magnetic_order": "none"}, "notes_on_the_results": {"notes": ["The density has maxima away from the nuclei, whose 1.19 electrons per formula unit belong to no atom.", "Some are so faint that a small change of the density could remove them. Na has −0.14 e with them and about −0.29 without, so its charge is not settled.", "The basins leave out 7% of the cell, where the density is under 0.001 electrons per bohr³ or belongs to no atom."]}, "run_times": {"this_property": ["Our DFT code, r²SCAN single point with Bader charges (12 atoms, 196 k-points): 16 s on 16 vCPUs (Intel Xeon)."]}}